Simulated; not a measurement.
{"material": "amorphous Y₀.₇Ga₀.₃O₁.₅ on InAs", "family": "amorphous insulators on silicon, germanium and other cubic channels", "design": {"channel": "InAs", "host": "Y", "guest": "Ga", "share": 0.3, "nitrogen": 0}, "what": "one cell of amorphous Y₀.₇Ga₀.₃O₁.₅", "formula": "Ga12Y28O60", "method": "Quenched from the melt with the learned potential PET-MAD, which also gave the vibrations, and relaxed with its cell in r²SCAN (our DFT code). The gap with vibrations is from one snapshot, so its difference from the gap at rest is noisy. A gap is at Γ. It passes over one filled level for every 20 anions, and up to as many empty ones that are spread over fewer than ten atoms. The optical permittivity is from r²SCAN in VASP.", "check_against_measurements": {"summary": "This method failed its check, against internal photoemission from one group on 12 channels and photoemission from seven groups on silicon. Between channels, a change in the insulator's conduction edge over the channel's valence edge was 0.68 eV off (root mean square), where 0.5 was allowed and predicting no change gives 0.70. A change of insulator was 0.69 eV off for electrons, against 0.64, and 0.87 for holes, against 0.92. Without silica, both were about twice as far off as predicting no change. Against internal photoemission, the conduction edges of insulators other than silica lay 0.5 eV too low on silicon, on average, and 0.5 eV too high on germanium. Barriers for holes were 0.7 eV too high on average, and Al₂O₃'s and HfO₂'s on silicon 0.9 to 2.3 eV too high. Nine of the alloy channels weren't compared, SiGe among them. The channel's gap, which the barrier for electrons subtracts, is unchecked, as are the density, the permittivity and the bonds.", "properties": {}}, "caveats": ["By our own rule, a cell is partly crystallised if its cations' strongest Bragg peak is over half a perfect crystal's. Glassy ones have 0.15 to 0.4 of it, and some lie between.", "The hybrid's gaps of these glasses can miss those of real films by about 2 eV either way. Silica's is 9.9 eV against a measured 8.9 (Afanas'ev and Stesmans, 2000)."], "quench_ps": 14.4, "partly_crystallised": false, "density_g_cm3": 4.746, "optical_permittivity_zz": 3.546, "gap_ev": {"r2scan": 3.604, "hse06": 4.638, "dielectric_dependent_pbe0": 5.664, "dielectric_dependent_pbe0_with_vibrations": 5.406}, "cations": {"Ga": {"anions_around": 4.167, "median_bond_angstrom": 1.869}, "Y": {"anions_around": 5.964, "median_bond_angstrom": 2.272}}, "largest_force_left_ev_angstrom": 0.047, "structure_from_learned_potential": {"lattice_angstrom": [[11.488, 0.0, 0.0], [0.0, 11.488, 0.0], [0.0, 0.0, 11.488]], "sites_fractional": [["O", 0.1928, 0.1761, 0.2669], ["Ga", 0.1921, 0.9445, 0.5784], ["Y", 0.2391, 0.9435, 0.8683], ["O", 0.8425, 0.9174, 0.7493], ["Ga", 0.8479, 0.0952, 0.0727], ["O", 0.254, 0.9199, 0.4302], ["Y", 0.5194, 0.1666, 0.9316], ["Ga", 0.5597, 0.0671, 0.2301], ["O", 0.7809, 0.8369, 0.4845], ["Y", 0.2858, 0.4105, 0.0664], ["Y", 0.2566, 0.2177, 0.6927], ["O", 0.882, 0.1857, 0.6514], ["O", 0.9899, 0.3728, 0.0479], ["O", 0.6235, 0.9395, 0.3051], ["O", 0.8366, 0.1632, 0.9259], ["Y", 0.0196, 0.8828, 0.0752], ["O", 0.031, 0.6516, 0.4271], ["O", 0.7817, 0.5239, 0.0888], ["Y", 0.2909, 0.1136, 0.4041], ["O", 0.7694, 0.7038, 0.2299], ["O", 0.3079, 0.9384, 0.6867], ["Y", 0.5489, 0.2286, 0.6039], ["O", 0.1508, 0.5388, 0.9593], ["O", 0.0026, 0.891, 0.2748], ["O", 0.3866, 0.5056, 0.926], ["O", 0.5637, 0.735, 0.6925], ["O", 0.6613, 0.2574, 0.7597], ["O", 0.9127, 0.6947, 0.735], ["O", 0.4157, 0.4977, 0.6783], ["Y", 0.7706, 0.2449, 0.3467], ["Y", 0.0426, 0.2245, 0.9173], ["Y", 0.4321, 0.8502, 0.3361], ["O", 0.9018, 0.3962, 0.8324], ["O", 0.4165, 0.2447, 0.0707], ["O", 0.612, 0.3436, 0.9816], ["O", 0.1837, 0.2561, 0.0391], ["Y", 0.1364, 0.7796, 0.3446], ["O", 0.2101, 0.9354, 0.0675], ["Y", 0.5545, 0.3474, 0.1641], ["Y", 0.9637, 0.1017, 0.5114], ["O", 0.9487, 0.4887, 0.6039], ["O", 0.3156, 0.7599, 0.9298], ["O", 0.0128, 0.1031, 0.0731], ["Y", 0.0304, 0.5285, 0.7818], ["Ga", 0.7959, 0.5454, 0.2629], ["O", 0.6158, 0.9439, 0.8281], ["Y", 0.7617, 0.0854, 0.7638], ["Y", 0.7265, 0.7722, 0.7928], ["Ga", 0.984, 0.8447, 0.7466], ["O", 0.7973, 0.0628, 0.412], ["Y", 0.8855, 0.6839, 0.5369], ["Y", 0.5461, 0.8893, 0.0078], ["O", 0.1676, 0.1173, 0.8237], ["Y", 0.0407, 0.2698, 0.1994], ["O", 0.6037, 0.0589, 0.076], ["O", 0.2207, 0.4673, 0.4971], ["Y", 0.8074, 0.3594, 0.9967], ["Y", 0.5243, 0.4233, 0.8255], ["O", 0.1682, 0.3804, 0.7295], ["O", 0.5874, 0.2073, 0.2957], ["O", 0.4324, 0.8123, 0.1432], ["O", 0.0462, 0.8826, 0.599], ["Y", 0.8152, 0.8816, 0.2891], ["Ga", 0.2749, 0.6125, 0.8813], ["O", 0.4031, 0.0161, 0.945], ["O", 0.4021, 0.0365, 0.2619], ["Ga", 0.6494, 0.4756, 0.4389], ["O", 0.3153, 0.7025, 0.3474], ["Y", 0.3316, 0.5223, 0.3499], ["Ga", 0.2581, 0.4935, 0.6493], ["Y", 0.2818, 0.1089, 0.1104], ["Ga", 0.2848, 0.7895, 0.0877], ["Ga", 0.5354, 0.5932, 0.6251], ["Y", 0.0366, 0.4568, 0.4344], ["O", 0.2039, 0.6201, 0.7343], ["O", 0.4317, 0.2518, 0.7754], ["O", 0.1727, 0.454, 0.23], ["O", 0.966, 0.2601, 0.3987], ["Ga", 0.7836, 0.6845, 0.0682], ["O", 0.7786, 0.5673, 0.436], ["O", 0.8275, 0.942, 0.1037], ["Y", 0.8053, 0.3699, 0.6701], ["O", 0.8212, 0.2292, 0.163], ["O", 0.1558, 0.104, 0.5526], ["O", 0.5145, 0.5521, 0.4683], ["O", 0.6267, 0.0548, 0.6057], ["Ga", 0.6701, 0.9573, 0.4743], ["O", 0.9388, 0.4731, 0.2686], ["O", 0.377, 0.2132, 0.5364], ["O", 0.6823, 0.4271, 0.2875], ["O", 0.6831, 0.334, 0.5104], ["Y", 0.0369, 0.5569, 0.115], ["O", 0.4186, 0.461, 0.1986], ["O", 0.5207, 0.8854, 0.4971], ["Y", 0.4956, 0.9126, 0.676], ["O", 0.937, 0.7084, 0.037], ["O", 0.6754, 0.7439, 0.9694], ["O", 0.1541, 0.724, 0.1552], ["O", 0.0645, 0.8709, 0.8772], ["O", 0.6554, 0.51, 0.7018]]}, "structure_after_r2scan": {"lattice_angstrom": [[11.499, -0.063, -0.198], [-0.063, 11.075, -0.026], [-0.198, -0.026, 11.78]], "sites_fractional": [["O", 0.2019, 0.1831, 0.2702], ["Ga", 0.1801, 0.937, 0.5863], ["Y", 0.2271, 0.9463, 0.8719], ["O", 0.8139, 0.8987, 0.754], ["Ga", 0.8353, 0.0979, 0.0777], ["O", 0.2438, 0.9052, 0.4464], ["Y", 0.5158, 0.1566, 0.9315], ["Ga", 0.5531, 0.0606, 0.233], ["O", 0.7824, 0.8345, 0.4844], ["Y", 0.2993, 0.4085, 0.0564], ["Y", 0.2596, 0.2061, 0.6932], ["O", 0.8796, 0.1816, 0.6558], ["O", 0.9868, 0.3712, 0.0467], ["O", 0.6223, 0.9339, 0.3122], ["O", 0.8286, 0.1576, 0.9286], ["Y", 0.0114, 0.8861, 0.0828], ["O", 0.0443, 0.6614, 0.4432], ["O", 0.7621, 0.5141, 0.0911], ["Y", 0.2845, 0.1012, 0.4087], ["O", 0.7669, 0.7032, 0.2267], ["O", 0.2989, 0.9493, 0.6946], ["Y", 0.5491, 0.2386, 0.5999], ["O", 0.16, 0.5405, 0.9477], ["O", 0.0012, 0.889, 0.2775], ["O", 0.3969, 0.5048, 0.9148], ["O", 0.5489, 0.7427, 0.7086], ["O", 0.6675, 0.2744, 0.7504], ["O", 0.9199, 0.6854, 0.7432], ["O", 0.4319, 0.4834, 0.6562], ["Y", 0.7666, 0.2474, 0.3433], ["Y", 0.0372, 0.2169, 0.9251], ["Y", 0.4438, 0.8322, 0.3379], ["O", 0.9154, 0.3916, 0.8306], ["O", 0.4218, 0.2484, 0.0723], ["O", 0.6115, 0.339, 0.9707], ["O", 0.1841, 0.2515, 0.0416], ["Y", 0.1404, 0.7745, 0.3393], ["O", 0.2009, 0.939, 0.0693], ["Y", 0.5715, 0.3567, 0.1539], ["Y", 0.9579, 0.105, 0.5156], ["O", 0.9592, 0.4893, 0.607], ["O", 0.3195, 0.7656, 0.9339], ["O", 0.0005, 0.1066, 0.085], ["Y", 0.0477, 0.5224, 0.7758], ["Ga", 0.8078, 0.5437, 0.2585], ["O", 0.5862, 0.9893, 0.8345], ["Y", 0.7518, 0.084, 0.7648], ["Y", 0.7254, 0.7271, 0.793], ["Ga", 0.9662, 0.8493, 0.7615], ["O", 0.7946, 0.0644, 0.4132], ["Y", 0.9033, 0.698, 0.5467], ["Y", 0.5264, 0.8776, 0.9984], ["O", 0.1584, 0.1219, 0.822], ["Y", 0.0507, 0.276, 0.2], ["O", 0.5883, 0.0437, 0.0831], ["O", 0.2221, 0.4641, 0.4868], ["Y", 0.8059, 0.3585, 0.9847], ["Y", 0.5321, 0.4221, 0.8186], ["O", 0.1819, 0.3805, 0.7153], ["O", 0.5838, 0.2103, 0.2892], ["O", 0.4299, 0.8104, 0.1447], ["O", 0.0312, 0.8836, 0.6183], ["Y", 0.8141, 0.8829, 0.2936], ["Ga", 0.2859, 0.6145, 0.8736], ["O", 0.3835, 0.0185, 0.9576], ["O", 0.398, 0.0243, 0.2742], ["Ga", 0.6695, 0.4932, 0.4398], ["O", 0.3154, 0.6907, 0.3379], ["Y", 0.326, 0.5046, 0.3328], ["Ga", 0.2697, 0.4928, 0.6351], ["Y", 0.2919, 0.1088, 0.118], ["Ga", 0.2809, 0.7926, 0.0886], ["Ga", 0.5411, 0.6035, 0.6224], ["Y", 0.0293, 0.4618, 0.4399], ["O", 0.224, 0.6234, 0.7254], ["O", 0.4376, 0.246, 0.7726], ["O", 0.1841, 0.4511, 0.209], ["O", 0.9615, 0.2644, 0.3983], ["Ga", 0.7729, 0.6821, 0.0697], ["O", 0.8146, 0.5633, 0.4322], ["O", 0.8205, 0.9399, 0.1128], ["Y", 0.8145, 0.3709, 0.6684], ["O", 0.7981, 0.2377, 0.1576], ["O", 0.1489, 0.1012, 0.5512], ["O", 0.5423, 0.5819, 0.468], ["O", 0.6295, 0.06, 0.6026], ["Ga", 0.6686, 0.9546, 0.4774], ["O", 0.9567, 0.4848, 0.2591], ["O", 0.3782, 0.1954, 0.5407], ["O", 0.6872, 0.4347, 0.2937], ["O", 0.6875, 0.3434, 0.5108], ["Y", 0.0451, 0.5573, 0.1004], ["O", 0.4295, 0.4666, 0.1904], ["O", 0.5198, 0.8805, 0.5024], ["Y", 0.4887, 0.925, 0.6747], ["O", 0.926, 0.7033, 0.0368], ["O", 0.6667, 0.7383, 0.9637], ["O", 0.151, 0.7246, 0.1505], ["O", 0.0462, 0.8863, 0.8891], ["O", 0.6716, 0.5383, 0.7117]]}, "run_times": ["r²SCAN and HSE06 on the channel's crystal in our DFT code (8 atoms): 52 s on 16 vCPUs (AMD EPYC).", "melt, quench and vibrations of the glass with PET-MAD, 6 runs (100 atoms): 1,458 to 2,044 s each on 4 vCPUs (AMD EPYC).", "r²SCAN relaxation of the glass in our DFT code, 6 runs (100 atoms): 153 to 437 s each on 16 vCPUs (AMD EPYC, Intel Xeon).", "levels of the glass in our DFT code, once with HSE06 and twice with dielectric-dependent PBE0, 6 runs (100 atoms): 248 to 917 s each on 16 vCPUs (AMD EPYC, Intel Xeon).", "melt and quench of the insulator on the channel with PET-MAD, 10 runs (250 atoms): 782 to 4,488 s each on 16 vCPUs (AMD EPYC, Intel Xeon).", "r²SCAN relaxation of the stack in our DFT code, 10 runs (250 atoms): 292 to 782 s each on 16 vCPUs (AMD EPYC, Intel Xeon)."]}